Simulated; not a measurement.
{"step": "TiI4* + AlI2* → AlI3* + TiI3*", "face": "γ-TiAl(110)", "about": "Part of a network of reactions for the thermal atomic layer deposition of TiAl on itself. The slab was cut from the crystal at rev-vdW-DF2's lattice (a = 2.808, c = 4.064 Å), and is 8.4 Å thick, with its lowest 57% of atoms held and Al outermost. Its indices are those of the usual four-atom cell, whose a is √2 times that one. In rev-vdW-DF2 it had the lowest surface energy, by only 1 to 3%, of 8 endings of 5 low-index faces that aren't polar, each in its smallest cell, at chemical potentials midway between those of the film's equilibria with its two neighbouring solids. In rev-vdW-DF2's tests of this slab with Cl, CO and an adatom, a finer k-mesh than the energies' moved an energy of adsorption by up to 0.02 eV (1.3%), a wider cell (where the site was the same) by 0.02 eV (1.4%), and more held layers by 0.09 eV (6.0%), where the percentages are of those energies' mean size. The film is taken to be this form of the crystal, though it may grow in another, or be amorphous. The clean slab has no moment in rev-vdW-DF2, but r²SCAN+rVV10 has a magnetic state that is 5 meV an atom lower, which isn't used.", "method": "Plane-wave PAW DFT in our DFT code. rev-vdW-DF2 made the structures and vibrations, from starts that learned potentials proposed, and r²SCAN+rVV10, optB88-vdW and RPBE are single points on those structures. optB88-vdW is close kin to rev-vdW-DF2, so their agreement shows little, and RPBE has no dispersion, so it binds large fragments too weakly. A star marks what is adsorbed. Each fragment is alone in its cell on a clean face, where a film that grows is crowded and rough. Energies are electronic, with no zero-point energy unless they say so. The slab is Al48Ti36, with its lowest 48 atoms held, in a cell of 1.37 nm² by 27.5 Å, with a dipole correction. Its k-mesh is 2×2 shifted for structures and 3×3 for energies, which are extrapolated from a Gaussian smearing of 0.2 eV. Each energy had a search for lower electronic states. rev-vdW-DF2's also tested for a magnet, and the other methods have spin only where it found one. Wavenumbers are with the slab held still, so by the reduced mass the stretch of a bond to one of its atoms is too low, by up to about half where that atom is much the lighter. Reactants and products are each at their lowest found, and apart, from runs that aren't among those timed here. For a metal complex that any cycle doses, a whole silane, H2, O2, O3 and N2O, that is only among the forms in which it lands from the gas. Atoms count as bonded within 1.22 times the sum of their covalent radii plus 0.1 Å, and hollows of different stacking aren't told apart.", "search": "The learned potential PET-MAD began 18 scans and 40 guesses with the bonds half made, and refined the lowest, which it also tried at 24 other places. Another learned potential climbed from 32 copies of the lowest tops. DFT tried 1 of the lowest paths, and a lower one may exist. Moves between sites and conformers are taken to be faster than the step. One calculator jumped between all these structures, which is the likely cause of any warning on its trajectory's energy.", "known_errors": ["Against 15 barriers of small molecules on Ru, Rh, Ir and NiAl, derived from measurements (three are those of functionals that match molecular beams, one of them RPBE), the mean absolute error was 0.41 eV (46% of the mean size) in rev-vdW-DF2, 0.50 (55%) in r²SCAN+rVV10, 0.35 (39%) in optB88-vdW and 0.16 (18%) in RPBE. On average rev-vdW-DF2 put the 7 from the gas 0.56 eV (77%) too low, the 5 splittings on the surface 0.29 eV (31%) too low and the 3 recombinations 0.28 eV (22%) too high. In rev-vdW-DF2, 29 differences between them of over 0.2 eV (0.87 on average) were 58% off, and 86% had the right sign. So rev-vdW-DF2 missed our pass mark (0.2 eV and 25%, with differences under 50% off and 85% right in sign). RPBE met it. Trends between faces are barely tested. No measured case had a halogen, a precursor or a large ligand, or was on Mo or a silicide.", "In all 26 whole reactions that were checked against tabulated enthalpies (of metal halides, carbonyls and RuO₄), all four methods put the way from the gaseous precursor to the film too far uphill, by a mean 1.6 to 1.9 eV a molecule (47% to 57% of the mean size). Their spread doesn't show this error, and how it's shared among the steps is unknown.", "A random 162 steps were searched again on PET-MAD alone, about three times as hard and from another seed. In rev-vdW-DF2 its top was over 0.1 eV lower (about 14% of a typical barrier) in 24, and that much higher in 11. Only 10 of the lower ones were converged saddles that lead to the products, and those were at most 0.5 eV lower.", "As a test of the program alone, VASP made r²SCAN+rVV10 single points on the same structures for 1099 steps of smaller fragments without spin. Its barriers differed from our DFT code's by a mean 0.004 eV (0.6% of their mean size), and by at most 0.03."], "outcome": "On the lowest proposed path DFT couldn't converge this step's saddle, so the barrier is only an estimate, which may be too high or too low. The top is no stationary point: DFT relaxed it with its reacting coordinates held where PET-MAD's path was highest, and with springs on any other bond within the adsorbate that was about to part. ", "in_rev-vdW-DF2": {"apart": {"TiI4*": "I to 1 Al (×3)", "AlI2*": "Al to 4 Al and 1 Ti; I to 1 Al (×2)", "TiI3*": "Ti to 4 Al and 1 Ti; I to 1 Al (×3)"}, "at_the_top": {"bonds_to_the_slab_Å": {"I3–Al(s)": [3.05], "I4–Al(s)": [3.24], "I5–Al(s)": [2.98], "Al6–Ti(s)": [2.59], "Al6–Al(s)": [2.79, 2.82, 2.93, 2.95], "I7–Al(s)": [2.95], "I8–Al(s)": [2.99]}, "own_bonds_Å": {"Ti1–I2": 2.56, "Ti1–I3": 2.64, "Ti1–I4": 2.63, "Ti1–I5": 2.67, "Al6–I7": 2.67, "Al6–I8": 2.67}, "bader_charge_e": -1.33, "bader_charges_e": {"Ti1": 1.45, "I2": -0.44, "I3": -0.54, "I4": -0.52, "I5": -0.57, "Al6": 0.67, "I7": -0.7, "I8": -0.7}, "work_function_eV": {"clean": 4.29, "with_it": 4.8}, "d_band_centre_of_the_bonded_atoms_when_clean_eV": 1.13, "moment_of_the_cell_μB": 0.5, "largest_move_of_a_slab_atom_Å": 0.18, "wavenumbers_cm-1": "4i 13 18 22 24 26 28 36 37 46 52 55 59 63 65 69 95 116 149 247 258 281 294 304"}}, "notes": ["AlI3* has no energy, as it relaxed to AlI2* + I*.", "TiI4* is taken as it lands from the gas, with no full bond from its Ti to the slab. A form with one may be much lower, and may be the one in which it lands on another face.", "Past the top further bonds part, to give TiI3* + AlI2* + I*, so the path doesn't end at the equation's products, and any backward rate follows only from detailed balance."], "doubts": ["Some of these results are doubtful; see the notes after them."], "notes_on_the_results": {"doubts": ["TiI4* has a moment, but r²SCAN+rVV10 would make the whole slab a magnet. So that method ran without spin, and its energy includes rev-vdW-DF2's change with spin, of -0.06 eV.", "TiI4* has a moment in RPBE that differs from rev-vdW-DF2's by over 2 μB, so that energy may include the slab's own magnetism.", "The top has a moment, but r²SCAN+rVV10 would make the whole slab a magnet. So that method ran without spin, and its energy includes rev-vdW-DF2's change with spin, of -0.06 eV.", "The top has a moment in RPBE that differs from rev-vdW-DF2's by over 2 μB, so that energy may include the slab's own magnetism.", "The minimum just before the top, with the reactants side by side, lies 0.16 eV below them apart, so the barrier from there is that much higher."]}, "run_times": ["a search for a fragment's poses with the learned potential PET-MAD (89 atoms): 401 s on 16 vCPUs (AMD EPYC).", "a search for a step's saddles with the learned potential PET-MAD (92 atoms): 2,051 s on 16 vCPUs (AMD EPYC).", "rev-vdW-DF2 search for a saddle and its ends in our DFT code, with the learned potential PET-MAD choosing the steps (92 atoms): 12,726 s on 16 vCPUs (Intel Xeon).", "rev-vdW-DF2 relaxation of a slab in our DFT code (84 atoms): 24 s on 16 vCPUs (AMD EPYC).", "rev-vdW-DF2 single point on a slab in our DFT code, with a search for lower electronic states, 4 runs (84 to 92 atoms): 22 to 911 s each on 16 vCPUs (AMD EPYC, Intel Xeon).", "r²SCAN+rVV10 single point on a slab in our DFT code, with a search for lower electronic states, 2 runs (84 to 92 atoms): 122 to 538 s each on 16 vCPUs (AMD EPYC, Intel Xeon).", "optB88-vdW single point on a slab in our DFT code, with a search for lower electronic states, 2 runs (84 to 92 atoms): 37 to 300 s each on 16 vCPUs (AMD EPYC).", "RPBE single point on a slab in our DFT code, with a search for lower electronic states, 2 runs (84 to 92 atoms): 27 to 613 s each on 16 vCPUs (AMD EPYC, Intel Xeon).", "searches for saddles and their ends with a learned potential, and not DFT (92 atoms): 30 s on one shared H100.", "rev-vdW-DF2 force constants of an adsorbate by finite differences in our DFT code, 2 runs (92 atoms): 611 to 827 s each on 16 vCPUs (AMD EPYC, Intel Xeon)."]}